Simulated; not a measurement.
{"formula": "In2TiO5", "space_group": "Pnma", "property": "point defect", "of": {"defect": "Ti on In's site", "site": ["In", "4c", 0.1725, 0.25, 0.7395]}, "method": {"name": "DD-RSH-CAM supercell at one k-point, with the atoms held where r²SCAN left them after a search in PBEsol, and corrected for its size", "program": "Our DFT code for the hybrid's energies, with VASP 6.6.1 for the search and the defect's orbitals, our DFT code for the band gap and the permittivities, and pydefect 0.10.1 for the correction", "known_error": "This sort of defect wasn't checked systematically, but donors' levels deeper than 0.1 eV were 0.4 eV from measured ones on average, and anion vacancies' 0.2 eV. Those checks against measurement, and any on this hybrid's levels in the notes, took its energies from VASP, and weren't repeated with our DFT code's, which are used here."}, "notes": ["Charges from +1 to −1 were calculated, in a supercell of 128 atoms whose images lie 10.1 Å apart. There, at one mean-value k-point, away from Γ, VASP relaxed nine defect structures with PBEsol, and then, with r²SCAN, the best at each charge that the defect held. A relaxation stops, often at its first step in the second functional, once it is predicted to gain under 4 meV more in the first or 8 meV in the second, and that gain is counted. One that runs out of steps may have up to 50 meV left. The size correction (after Kumagai and Oba) uses a static permittivity of 18 to 28 by axis. Of two sites it is on the one that is lowest at a charge of +1, by 0.48 eV in PBEsol. Its other charges were started only there, and on another site its levels may differ.", "Only the nearest neighbours are listed, so longer bonds may be left out.", "The remaining notes are on the crystal's structure and ground state.", "The gap in r²SCAN is typically 20 to 30% too narrow, by our tests."], "caution": "Some of these results are doubtful; see the notes after them.", "structure": {"cell": {"a": 7.277, "b": 3.5, "c": 14.955}, "sites": [["In", "4c", 0.0999, 0.25, 0.0835], ["In", "4c", 0.1725, 0.25, 0.7395], ["Ti", "4c", 0.1088, 0.25, 0.4222], ["O", "4c", 0.2411, 0.25, 0.3195], ["O", "4c", 0.3464, 0.25, 0.4957], ["O", "4c", 0.3714, 0.25, 0.1487], ["O", "4c", 0.4264, 0.25, 0.9545], ["O", "4c", 0.4391, 0.25, 0.6756]], "relaxed_in": "r²SCAN", "starting_structure": "a calculated one from the Materials Project"}, "values": {"host_band_gap_eV": 4.51, "stable_charges": [1, 0], "further_charges_may_be_stable": true, "transition_levels": [{"charges": "+1/0", "above_valence_band_eV": 3.61, "below_conduction_band_eV": 0.9}]}, "ground_state": {"method": "r²SCAN", "program": "our DFT code", "energy_above_hull_meV_per_atom": 0, "magnetic_order": "none"}, "notes_on_the_results": {"notes": ["VASP then ran DD-RSH-CAM on three of the defect's structures and on the perfect cell, with the atoms held. Those are the states that were stable in r²SCAN or might become so, and the hybrid hasn't tested any other charge. The valence-band top is the perfect cell's highest level, moved by r²SCAN's step from its k-point to the true top, and the gap of 4.5 eV is DD-RSH-CAM's by our DFT code. DD-RSH-CAM's share of exact exchange falls from 100% at short range to 20% at long range, which is the inverse of the crystal's electronic permittivity, and is half way between at 0.3 Å. Where a band edge is made of d levels whose shell isn't full, DD-RSH-CAM's gap can be far too wide: by 1 to 3 eV in the monoxides from MnO to NiO (Liu et al., 2020, J. Phys.: Condens. Matter 32, 015502). In our tests it is 0.7 eV too wide in TiO₂, whose shell is empty, and in LiCoO₂, whose cobalt has no moment, it is 6.5 eV where HSE06 gives 4.2. Our DFT code then ran each of VASP's DD-RSH-CAM supercells again, with its own PAW files, starting from VASP's spins, and sought no other spin. The hybrid's energies and forces, the potentials for its size corrections and the perfect cell's levels are all our DFT code's. VASP's runs give only the shapes and heights of the defect's orbitals, which decide whether a state counts, and the atoms' shares of the spin.", "As the Fermi level rises through the gap, the defect's charge goes from +1 to 0. (+1/0) lies 3.61 eV above the valence-band top and 0.90 eV below the conduction-band bottom. No negative state was found to be stable in the gap (but no starting structure put a second electron into the first one's distortion).", "Counting from the valence-band top, the study from r²SCAN's energies, in HSE06's gap of 3.7 eV, has (+1/0) at 3.06 eV. That puts (+1/0) 0.63 eV below HSE06's conduction-band bottom. That study's energy at a charge of 0 isn't plain r²SCAN's, whose self-interaction tends to spread a carrier. The trapped electron's energy is taken from its orbital, as calculated in the same structure without that carrier. That study's figures are by VASP.", "At a charge of +1, it has 6 O at 1.95 to 2.11 Å, where In had 6 O at 2.12 to 2.24 Å. At a charge of 0, with one unpaired electron and 92% of the atoms' spin on one Ti, it has 6 O at 1.98 to 2.20 Å, where In had 6 O at 2.12 to 2.24 Å.", "With self-interaction taken out, the study in r²SCAN traps an electron 0.63 eV from the conduction-band bottom, at a charge of 0. Methods can differ by half an eV or more on such a carrier, even on one structure.", "Where Ti has a partly filled d or f shell, its levels are less sure, since its structures and spins are r²SCAN's, and a hybrid too can misplace such a shell. At a charge of −1 the extra electrons spread widely from each of the search's usual starting structures that settled in PBEsol, whose conduction band lies too low. So four distorted starting structures were relaxed again at a k-point where that band lies 0.78 eV higher. None gave a settled structure with those electrons localised in the gap. A DX centre isn't ruled out."]}, "run_times": {"this_property": ["Our DFT code, r²SCAN DFPT permittivity and Born charges with their ground state (32 atoms, 42 k-points, further k-points of its own for the field's response): 39 s on 16 vCPUs (AMD EPYC).", "Our DFT code, RPA@r²SCAN dielectric matrix at one q-point with its ground state (32 atoms, 4 k-points, 1,589 empty bands, 150 eV screening cutoff): 84 s on 16 vCPUs (AMD EPYC).", "Our DFT code, DD-RSH-CAM single point (32 atoms, 30 k-points): 3.2 min on 16 vCPUs (AMD EPYC).", "Our DFT code, DD-RSH-CAM's screened stand-in single point with band energies (32 atoms, 30 k-points, bands at 3 k-points): 5.2 min on 16 vCPUs (AMD EPYC).", "Our DFT code, r²SCAN single point (32 atoms, 30 k-points): 18 s on 4 vCPUs (AMD EPYC).", "Our DFT code, HSE06 single point with band energies (32 atoms, 30 k-points, bands at 3 k-points): 3.9 min on 16 vCPUs (AMD EPYC).", "Our DFT code, r²SCAN single point with band energies (32 atoms, 64 k-points, bands at 4 k-points): 13 s on 16 vCPUs (AMD EPYC).", "Our DFT code, r²SCAN DFPT Γ-point phonons, permittivity and Born charges with their ground state (32 atoms, 42 k-points, further k-points of its own for the field's response): 1.8 min on 16 vCPUs (AMD EPYC).", "pydefect, finite-size charge corrections, 15 runs: 2 to 5 s each on 4 vCPUs, summing to 43 s.", "pydefect, finite-size charge corrections: 4 s on 16 vCPUs (AMD EPYC).", "Our DFT code, DD-RSH-CAM single point of a supercell, 3 runs (128 atoms, 1 k-point): from 4.8 min to 59 min (spin-polarised) on 4 vCPUs (Intel Xeon), summing to 75 min.", "Our DFT code, DD-RSH-CAM single point of a supercell (128 atoms, 1 k-point, spin-polarised): 12 min on 16 vCPUs (Intel Xeon).", "Its runs, timed or not, include those on the perfect crystal, and the semilocal search for the defect's structures."]}}